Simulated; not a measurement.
{"formula": "Li7Ge2", "space_group": "Cmmm", "property": "relaxed structure and formation energy", "method": {"name": "r²SCAN", "program": "dft", "known_error": "On alloys and other crystals with few anions or none in our tests, it missed measured formation enthalpies by 0.05 eV per atom and volumes by 1.5% on average. Its competing phases and elements may have used one too. Put on one zero, their energies agreed within 0.13 meV per atom in nine of ten, but about one magnetic run in fifty ended in another state."}, "notes": ["A learned potential took the relaxation's first steps, and DFT finished it. No distortion of lower symmetry was looked for, except any that an order of spins or orbitals brings, so the crystal may be unstable against one.", "The hull is built from a list of measured and predicted phases of these elements, in the same method. Most of those were relaxed by a learned potential and then loosely by DFT, which in a few left the potential's cell as it was.", "The states at the Fermi level are averaged over about 0.1 eV.", "A label such as Li1 counts that element's sites, in the structure's order.", "The formation energy is relative to bcc Li and diamond Ge.", "A real form can lie above another if it is made at high pressure or temperature. DFT can also misrank two forms, as r²SCAN puts rutile above anatase, and hcp Co above bcc."], "values": {"formation_energy_eV_per_atom": -0.345, "energy_above_hull_meV_per_atom": 19, "cohesive_energy_eV_per_atom": 2.43, "band_gap_eV": 0.0, "states_at_fermi_level_per_eV_per_atom": 0.11, "unenhanced_sommerfeld_coefficient_mJ_per_K2_per_mol_of_atoms": 0.26, "density_g_per_cm3": 2.38, "volume_Å3_per_atom": 15.01, "magnetic_order": "none", "dimensions_of_bonding": 3, "is_polar": false, "nearest_neighbours_Å": {"Li–Li": 2.53, "Li–Ge": 2.65}, "neighbours": {"Li1": "4 Ge at 2.65 Å and 10 Li (4 at 2.70, 2 at 3.11 and 4 at 3.19 Å)", "Li2": "8 Li (4 at 2.53 and 4 at 2.68 Å) [cube]", "Li3": "10 Li at 2.56 to 3.11 Å and 4 Ge (2 at 2.78 and 2 at 2.81 Å)", "Li4": "10 Li (6 at 2.66 to 2.80 and 4 at 3.14 to 3.19 Å) and 4 Ge (2 at 2.67 and 2 at 2.97 Å)", "Li5": "7 Li at 2.56 to 2.80 Å and 4 Ge (1 at 2.69, 1 at 2.91 and 2 at 3.10 Å)", "Li6": "9 Li at 2.53 to 3.14 Å and 3 Ge (2 at 2.68 and 1 at 2.70 Å)", "Ge1": "13 Li at 2.65 to 3.17 Å and 1 Ge at 2.82 Å", "Ge2": "12 Li at 2.68 to 2.97 Å [2 more Li at 3.26 Å]"}, "lowest_mixture_of_other_formulas": [{"formula": "Li15Ge4", "space_group": "I-43d", "share_of_atoms": 0.528, "formation_energy_eV_per_atom": -0.357, "structure_is_from": "the Materials Project"}, {"formula": "Li13Ge4", "space_group": "Pbam", "share_of_atoms": 0.472, "formation_energy_eV_per_atom": -0.371, "structure_is_by_analogy": true}], "energy_above_that_mixture_meV_per_atom": 19}, "measured": ["Measured: density 2.25 g/cm³."], "structure": {"cell": {"a": 9.16, "b": 13.179, "c": 4.477}, "sites": [["Li", "2a", 0, 0, 0], ["Li", "2c", 0.5, 0, 0.5], ["Li", "4g", 0.3399, 0, 0], ["Li", "4j", 0, 0.1722, 0.5], ["Li", "8p", 0.1831, 0.161, 0], ["Li", "8q", 0.1574, 0.3423, 0.5], ["Ge", "4h", 0.154, 0, 0.5], ["Ge", "4i", 0, 0.3204, 0]], "relaxed_in": "r²SCAN", "before_relaxation": {"source": "a calculated one from the Materials Project", "space_group": "Cmmm", "cell": {"a": 9.114, "b": 13.072, "c": 4.458}, "sites": [["Li", "2a", 0, 0, 0], ["Li", "2c", 0.5, 0, 0.5], ["Li", "4g", 0.3397, 0, 0], ["Li", "4j", 0, 0.1731, 0.5], ["Li", "8p", 0.1846, 0.1607, 0], ["Li", "8q", 0.1577, 0.3417, 0.5], ["Ge", "4h", 0.1542, 0, 0.5], ["Ge", "4i", 0, 0.3201, 0]]}}, "notes_on_the_results": {"notes": ["Another structure of this formula, one built by analogy with a form of Li₇Pb₂, in space group P-3m1, lies 9 meV per atom below the crystal. That structure has a formation energy of −0.354 eV per atom and 15.1 Å³ per atom, and is listed with 9 atoms in its primitive cell. On its own mesh of k-points, that structure's gap is zero in r²SCAN.", "The relaxed crystal is itself among the listed phases, one from the Materials Project, and the Materials Project or the COD lists a sample in its space group.", "No moments survive from a start with parallel spins.", "Its electrons could fill whole bands, but these overlap the next by at least 1.44 eV."]}, "run_times": {"relaxation_and_ground_state": ["r²SCAN single point, 2 runs (18 atoms): 15 s (120 k-points, light settings) and 18 s (32 k-points, spin-polarised) on 4 vCPUs (AMD EPYC).", "r²SCAN single point, 2 runs (18 atoms): 7 s (120 k-points, spin-polarised, light settings) and 10 s (324 k-points) on 16 vCPUs (AMD EPYC).", "r²SCAN relaxation (18 atoms, 144 k-points, 5 steps): 10 s on 16 vCPUs (AMD EPYC).", "r²SCAN single point with band energies (18 atoms, 168 k-points, bands at 139 k-points): 9 s on 16 vCPUs (AMD EPYC).", "Together these used 12 vCPU-minutes."]}}